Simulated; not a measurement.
{"formula": "Zn4MnSe4S", "space_group": "Imm2", "property": "effective masses", "method": {"name": "r²SCAN without spin–orbit coupling or phonons, as the bare bands' conductivity masses, averaged over each edge's carriers at 300 K", "program": "The DFT code and BoltzTraP2 26.3.1", "known_error": "We have no test on magnets, whose masses depend strongly on the functional."}, "notes": ["A carrier's mass is the harmonic mean over directions.", "The distance to the next band is the least at one k-point, among the states within 0.1 eV of the edge.", "The masses are averaged over magnetic domains.", "The moments are held in their order, which a real crystal may have lost at 300 K. Another order, even of nearly the same energy, can halve or double a heavy mass.", "The remaining notes are on the crystal's structure and ground state.", "r²SCAN can choose the wrong magnetic order, or give one to a crystal that really has none."], "caution": "The crystal's structure or ground state is in some doubt; see the notes after the results.", "values": {"electron_mass_mₑ": 0.2, "electron_masses_by_direction_mₑ": {"along a": 0.18, "along b": 0.21, "along c": 0.21}, "electron_density_of_states_mass_mₑ": 0.19, "effective_density_of_conduction_states_at_300_K_per_cm3": 2.1e+18, "distance_to_the_next_conduction_band_of_its_spin_eV": 0.53, "hole_mass_mₑ": 0.96, "hole_masses_by_direction_mₑ": {"along b": 0.49, "along c": 1.1, "along a": 5.7}, "hole_density_of_states_mass_mₑ": 1.7, "effective_density_of_valence_states_at_300_K_per_cm3": 5.6e+19, "distance_to_the_next_valence_band_of_its_spin_eV": 0.01}, "structure": {"cell": {"a": 3.992, "b": 19.918, "c": 5.66}, "sites": [["Zn", "4d", 0, 0.2011, 0], ["Zn", "4d", 0, 0.4024, 0.0028], ["Mn", "2a", 0, 0, 0.0317], ["Se", "4d", 0, 0.1, 0.7536], ["Se", "4d", 0, 0.3017, 0.7516], ["S", "2b", 0, 0.5, 0.7696]], "relaxed_in": "r²SCAN", "starting_structure": "a calculated one, made by putting other elements into a structure from the Materials Project or the Crystallography Open Database and relaxing it with the learned potential PET-OMat"}, "ground_state": {"method": "r²SCAN", "program": "dft", "energy_above_hull_meV_per_atom": 13, "magnetic_order": "antiferromagnetic"}, "notes_on_the_results": {"notes": ["The magnetic cell is twice as large as the crystal's primitive cell. That folds the bands, so the next band can be the same one, brought from another wavevector.", "The remaining notes are on the crystal's structure and ground state.", "Without a U, the gap in r²SCAN of a compound with moments on an open d shell can be several times too narrow."]}, "run_times": {"this_property": ["r²SCAN single point with band energies, 6 runs (20 atoms, 100 k-points, spin-polarised): from 47 s (bands at 41 k-points) to 3.5 min (bands at 320 k-points) on 16 vCPUs (AMD EPYC), summing to 15 min.", "BoltzTraP2, band interpolation and Boltzmann transport (20 atoms, 10 bands, 711 irreducible k-points): 21 s on 4 vCPUs (Intel Xeon).", "Together these used 4.0 vCPU-hours."]}}